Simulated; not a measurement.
{"step": "CH2CHCH2* + O* → CH2CCH2* + OH*", "face": "Mo(111)", "about": "Part of a network of reactions for the thermal atomic layer deposition of Mo on itself. The slab was cut from the crystal at rev-vdW-DF2's lattice (a = 3.149 Å), and is 9.7 Å thick, with its lowest 50% of atoms held. In rev-vdW-DF2 its surface energy is 8% above that of the lowest face that was tried, (110). In rev-vdW-DF2's tests of this slab with Cl, CO and an adatom, a finer k-mesh than the energies' moved an energy of adsorption by up to 0.03 eV (1.5%), a wider cell (where the site was the same) by 0.010 eV (0.6%), and more held layers by 0.06 eV (3.7%), where the percentages are of those energies' mean size.", "method": "Plane-wave PAW DFT in our DFT code. rev-vdW-DF2 made the structures and vibrations, from starts that learned potentials proposed, and r²SCAN+rVV10, optB88-vdW and RPBE are single points on those structures. optB88-vdW is close kin to rev-vdW-DF2, so their agreement shows little, and RPBE has no dispersion, so it binds large fragments too weakly. A star marks what is adsorbed. Each fragment is alone in its cell on a clean face, where a film that grows is crowded and rough. Energies are electronic, with no zero-point energy unless they say so. The slab is Mo84, with its lowest 42 atoms held, in a cell of 1.20 nm² by 25 Å, with a dipole correction. Its k-mesh is 2×2 shifted for structures and 3×3 shifted for energies, which are extrapolated from a Gaussian smearing of 0.2 eV. Each energy had a search for lower electronic states. rev-vdW-DF2's also tested for a magnet, and the other methods have spin only where it found one. Wavenumbers are with the slab held still, so by the reduced mass the stretch of a bond to one of its atoms is too low, by up to about half where that atom is much the lighter. Reactants and products are each at their lowest found, and apart, from runs that aren't among those timed here. Atoms count as bonded within 1.22 times the sum of their covalent radii plus 0.1 Å, and hollows of different stacking aren't told apart.", "search": "The learned potential PET-MAD began 18 scans and 40 guesses with the bonds half made, and refined the lowest, which it also tried at 24 other places. Another learned potential climbed from 32 copies of the lowest tops. DFT tried 4 of the lowest paths, and a lower one may exist. Moves between sites and conformers are taken to be faster than the step. One calculator jumped between all these structures, which is the likely cause of any warning on its trajectory's energy.", "known_errors": ["Against 15 barriers of small molecules on Ru, Rh, Ir and NiAl, derived from measurements (three are those of functionals that match molecular beams, one of them RPBE), the mean absolute error was 0.41 eV (46% of the mean size) in rev-vdW-DF2, 0.50 (55%) in r²SCAN+rVV10, 0.35 (39%) in optB88-vdW and 0.16 (18%) in RPBE. On average rev-vdW-DF2 put the 7 from the gas 0.56 eV (77%) too low, the 5 splittings on the surface 0.29 eV (31%) too low and the 3 recombinations 0.28 eV (22%) too high. In rev-vdW-DF2, 29 differences between them of over 0.2 eV (0.87 on average) were 58% off, and 86% had the right sign. So rev-vdW-DF2 missed our pass mark (0.2 eV and 25%, with differences under 50% off and 85% right in sign). RPBE met it. Trends between faces are barely tested. No measured case had a halogen, a precursor or a large ligand, or was on Mo or a silicide.", "A random 162 steps were searched again on PET-MAD alone, about three times as hard and from another seed. In rev-vdW-DF2 its top was over 0.1 eV lower (about 14% of a typical barrier) in 24, and that much higher in 11. Only 10 of the lower ones were converged saddles that lead to the products, and those were at most 0.5 eV lower.", "As a test of the program alone, VASP made r²SCAN+rVV10 single points on the same structures for 1099 steps of smaller fragments without spin. Its barriers differed from our DFT code's by a mean 0.004 eV (0.6% of their mean size), and by at most 0.03."], "outcome": "The top is a saddle that was converged on DFT's forces, with a negative curvature along its mode. DFT relaxations from its two sides gave the structures before and after it. Those could stop at 0.05 eV/Å, so either may be a shelf and no true minimum.", "top_above_the_reactants_eV": {"rev-vdW-DF2": 1.22, "r²SCAN+rVV10": 1.25, "optB88-vdW": 1.29, "RPBE": 1.22, "range": "0.07 eV, 6% of their mean size (0.07 eV without RPBE)"}, "reaction_energy_eV": {"rev-vdW-DF2": 0.53, "r²SCAN+rVV10": 0.52, "optB88-vdW": 0.54, "RPBE": 0.38, "range": "0.16 eV, 32% of their mean size (0.02 eV without RPBE)", "signs": "agree"}, "rates": {"about": "By transition-state theory, at kT/h over the highest in free energy of the top and the two sides, with no tunnelling, diffusion or count of equivalent paths. Where two fragments meet, a constant is per site, and is to be multiplied by both coverages. The adsorbate's atoms vibrate harmonically on a rigid slab, with imaginary modes and those under 50 cm⁻¹ raised to that, which understates the entropy of what is loosely bound.", "°C": [200, 300, 400], "forward": {"rev-vdW-DF2_zero_point_change_to_the_top_eV": -0.17, "rev-vdW-DF2_prefactor_over_the_top_at_300_°C_per_s": "3.5e+12", "log10_rate_constant_per_s": {"rev-vdW-DF2": [1.3, 3.3, 4.7], "r²SCAN+rVV10": [0.9, 3.0, 4.5], "optB88-vdW": [0.5, 2.7, 4.2], "RPBE": [1.4, 3.3, 4.8], "range": [0.9, 0.6, 0.6], "range_without_RPBE": [0.8, 0.6, 0.5]}}, "backward": {"rev-vdW-DF2_zero_point_change_to_the_top_eV": -0.13, "rev-vdW-DF2_prefactor_over_the_top_at_300_°C_per_s": "2.4e+12", "log10_rate_constant_per_s": {"rev-vdW-DF2": [6.4, 7.5, 8.2], "r²SCAN+rVV10": [6.0, 7.1, 7.9], "optB88-vdW": [5.8, 7.0, 7.8], "RPBE": [4.9, 6.2, 7.2], "range": [1.5, 1.3, 1.0], "range_without_RPBE": [0.6, 0.5, 0.4]}}}, "in_rev-vdW-DF2": {"apart": {"CH2CHCH2*": "C to 1 Mo; C to 2 Mo (×2)", "O*": "O to 4 Mo", "CH2CCH2*": "C to 2 Mo; C to 3 Mo; C to 1 Mo", "OH*": "O to 2 Mo"}, "along_the_path": {"before": {"eV_against_the_top_on_the_structures_mesh": -1.09, "parting_C4–H5_Å": 1.1, "forming_H5–O9_Å": 2.84, "bonded": "C to 1 Mo (×2); C to 2 Mo; O to 2 Mo"}, "top": {"eV_against_the_top_on_the_structures_mesh": 0.0, "parting_C4–H5_Å": 1.46, "forming_H5–O9_Å": 1.25, "bonded": "C to 1 Mo; C to 2 Mo (×2); H to 1 Mo; O to 2 Mo"}, "after": {"eV_against_the_top_on_the_structures_mesh": -0.78, "parting_C4–H5_Å": 3.22, "forming_H5–O9_Å": 0.97, "bonded": "C to 1 Mo; C to 2 Mo (×2); O to 2 Mo"}}, "at_the_top": {"bonds_to_the_slab_Å": {"C1–Mo(s)": [2.23], "C4–Mo(s)": [2.39, 2.51], "C6–Mo(s)": [2.27, 2.41], "H8–Mo(s)": [2.11], "O9–Mo(s)": [2.03, 2.09]}, "own_bonds_Å": {"C1–H2": 1.1, "C1–H3": 1.1, "C1–C4": 1.44, "C4–C6": 1.46, "C6–H7": 1.1, "C6–H8": 1.14, "H5–O9": 1.25}, "bader_charge_e": -1.71, "bader_charges_e": {"C1": -0.27, "H2": 0.03, "H3": 0.01, "C4": -0.44, "H5": 0.42, "C6": -0.37, "H7": 0.03, "H8": -0.03, "O9": -1.1}, "work_function_eV": {"clean": 4.27, "with_it": 4.15}, "d_band_centre_of_the_bonded_atoms_when_clean_eV": -0.14, "largest_move_of_a_slab_atom_Å": 0.16, "wavenumbers_cm-1": "1452i 127 186 213 266 292 334 374 449 453 522 535 584 771 855 898 956 1085 1125 1210 1332 1389 1473 2571 2917 2928 3025", "structure_Å": "C1 0.00 0.00 2.00; H2 1.00 -0.35 2.28; H3 -0.78 -0.28 2.73; C4 -0.10 1.31 1.41; H5 1.30 1.69 1.30; C6 -1.37 2.04 1.48; H7 -2.10 1.73 2.24; H8 -1.31 3.17 1.57; O9 2.55 1.78 1.18; Mo(s) -0.54 -1.03 0.10; Mo(s) -1.49 1.34 -0.68; Mo(s) 0.16 3.27 0.07; Mo(s) 2.74 2.82 -0.62; Mo(s) 3.53 0.39 0.07"}}, "run_times": ["a search for a fragment's poses with the learned potential PET-MAD (92 atoms): 425 s on 16 vCPUs (AMD EPYC).", "a search for a step's saddles with the learned potential PET-MAD (93 atoms): 1,016 s on 16 vCPUs (Intel Xeon).", "rev-vdW-DF2 search for a saddle and its ends in our DFT code, with the learned potential PET-MAD choosing the steps, 2 runs (93 atoms): 1,073 to 3,058 s each on 16 vCPUs (Intel Xeon).", "rev-vdW-DF2 relaxation of a slab in our DFT code (84 atoms): 71 s on 16 vCPUs (Intel Xeon).", "rev-vdW-DF2 single point on a slab in our DFT code, with a search for lower electronic states, 3 runs (84 to 93 atoms): 55 to 929 s each on 16 vCPUs (AMD EPYC, Intel Xeon).", "r²SCAN+rVV10 single point on a slab in our DFT code, with a search for lower electronic states, 2 runs (84 to 93 atoms): 183 to 570 s each on 16 vCPUs (AMD EPYC, Intel Xeon).", "optB88-vdW single point on a slab in our DFT code, with a search for lower electronic states, 2 runs (84 to 93 atoms): 81 to 108 s each on 16 vCPUs (AMD EPYC, Intel Xeon).", "RPBE single point on a slab in our DFT code, with a search for lower electronic states, 2 runs (84 to 93 atoms): 160 to 168 s each on 16 vCPUs (Intel Xeon).", "searches for saddles and their ends with a learned potential, and not DFT (93 atoms): 14 s on one shared H100.", "rev-vdW-DF2 force constants of an adsorbate by finite differences in our DFT code, 2 runs (93 atoms): 686 to 832 s each on 16 vCPUs (AMD EPYC, Intel Xeon)."]}